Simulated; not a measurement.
{"formula": "MgNiAl4", "space_group": "Pmma", "property": "vacancy", "of": {"defect": "Mg vacancy", "charge": 0}, "method": {"name": "r²SCAN supercell, relaxed in a fixed cell", "program": "dft", "known_error": "In 25 pure metals the vacancy's energy was 0.3 eV from the measured one on average and up to 1.1 eV off; no alloy or metallic compound was checked, and of magnetic compounds only two oxides, whose O vacancies were 0.3 and 0.9 eV too high."}, "notes": ["It is in a supercell of 48 atoms that repeats every 10.1 Å.", "In the compound the chemical potential of Mg is at most its element's, and wherever it is lower, the vacancy costs less by as much."], "values": {"formation_energy_with_its_atom_put_in_its_element_eV": 0.87, "the_same_with_no_atom_moved_eV": 0.93, "element_as": "hcp Mg (space group P6_3/mmc)", "change_of_net_moment_muB": 0.0}, "structure": {"cell": {"a": 7.68, "b": 3.865, "c": 6.524}, "sites": [["Mg", "2e", 0.25, 0, 0.4042], ["Ni", "2e", 0.25, 0, 0.7997], ["Al", "2a", 0, 0, 0], ["Al", "2f", 0.25, 0.5, 0.0588], ["Al", "4j", 0.0637, 0.5, 0.6945]], "relaxed_in": "r²SCAN", "starting_structure": "a calculated one from the Alexandria database"}, "ground_state": {"method": "r²SCAN", "program": "dft", "energy_above_hull_meV_per_atom": 0, "magnetic_order": "none"}, "notes_on_the_results": {"notes": ["Relaxing moves the nearest atoms: 1 Ni by 0.07 Å outwards; 6 Al by 0.05 Å inwards.", "A learned potential (PET-OMat) gave DFT its first guess, and found no other low minimum by pushing the atoms around this vacancy."]}, "run_times": {"this_property": ["The learned potential PET-OMat, relaxations of a supercell with a vacancy (47 atoms, 1 defect position): 22 s on 16 vCPUs (Intel Xeon).", "r²SCAN relaxation in a fixed cell, 2 runs (3×3×3 k-mesh): 30 s (47 atoms, 3 steps) and 41 s (48 atoms, 4 steps) on 16 vCPUs (Intel Xeon).", "r²SCAN single point, 3 runs (47 atoms): from 45 s (3×3×3 k-mesh, spin-polarised) to 2.9 min (6×6×6 k-mesh) on 16 vCPUs (Intel Xeon), summing to 4.5 min.", "r²SCAN single point, 3 runs: from 10 s (12 atoms, 108 k-points) to 47 s (12 atoms, 864 k-points) on 4 vCPUs, summing to 96 s.", "Together these used 1.7 vCPU-hours.", "Its runs, timed or not, include those on the perfect crystal, but not any shared ones behind its element's energy."]}}